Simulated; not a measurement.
{"formula": "C5H7BClNO2", "space_group": "Pc", "property": "refractive index and optical absorption", "method": {"name": "r²SCAN+rVV10 by independent particles, moved to HSE06's gap, without excitons, local fields, phonons or spin–orbit coupling", "program": "dft", "known_error": "In our tests on three crystals of molecules or rare-gas atoms the refractive index was 6 to 9% too high, partly because their relaxed cells are denser than the measured ones."}, "notes": ["Local fields, which are strong in a molecule or a molecular ion, would lower the index most along its bonds, and can halve the birefringence, though they hardly changed a carbonate's.", "The onsets rest on HSE06's gap, which is too narrow in such crystals, and leave out excitons, which lower a real edge and so take back much of that error, or reverse it. In our two tests, that gap lay 0.3 and 0.4 eV above the measured edge of absorption.", "Coordinates of k are in the reciprocal axes of the conventional cell.", "The remaining notes are on the crystal's structure and ground state.", "In a crystal of molecules, the gap in r²SCAN+rVV10 was typically 35 to 45% narrower than by G₀W₀ in our tests."], "values": {"refractive_index_at_long_wavelengths": 1.72, "electronic_permittivity": 2.95, "refractive_index_at_589_nm": 1.75, "refractive_index_at_589_nm_by_polarisation": {"at 53° from a": 1.68, "along b": 1.74, "at 37° from c": 1.84}, "birefringence_at_long_wavelengths": 0.153, "birefringence_at_589_nm": 0.166, "abbe_number": 27, "onset_of_direct_absorption_at_1_per_μm_eV": 4.55, "onset_above_band_gap_eV": 0.01, "onset_of_direct_absorption_at_10_per_μm_eV": 4.61, "direct_absorption_at_589_nm_per_μm": 0, "efficiency_of_an_ideal_solar_cell_0.5_μm_thick_by_direct_absorption_percent": 0.0}, "structure": {"cell": {"a": 6.199, "b": 5.184, "c": 10.989, "beta": 106.03}, "sites": [["C", "2a", 0, 0.0094, 0], ["C", "2a", 0.0187, 0.1424, 0.398], ["C", "2a", 0.6798, 0.2485, 0.5074], ["C", "2a", 0.8254, 0.0481, 0.5536], ["C", "2a", 0.8687, 0.3401, 0.3541], ["H", "2a", 0.1476, 0.1089, 0.3502], ["H", "2a", 0.2227, 0.531, 0.175], ["H", "2a", 0.3514, 0.2144, 0.9307], ["H", "2a", 0.5434, 0.3038, 0.5456], ["H", "2a", 0.597, 0.5377, 0.372], ["H", "2a", 0.8003, 0.0634, 0.1317], ["H", "2a", 0.8734, 0.4626, 0.2751], ["B", "2a", 0.1659, 0.2414, 0.0539], ["O", "2a", 0.1183, 0.3863, 0.146], ["O", "2a", 0.3387, 0.3069, 0.006], ["N", "2a", 0.7062, 0.3878, 0.4099], ["Cl", "2a", 0.4365, 0.1615, 0.7559]], "relaxed_in": "r²SCAN+rVV10", "starting_structure": "a measured one from the Crystallography Open Database"}, "ground_state": {"method": "r²SCAN+rVV10", "program": "dft", "energy_above_hull_meV_per_atom": 205, "magnetic_order": "none"}, "notes_on_the_results": {"notes": ["Every transition is moved up by 0.93 eV, which makes the least direct gap 4.55 eV, as in HSE06. That is also its band gap, to within 0.02 eV.", "The transition across r²SCAN+rVV10's least direct gap, at the zone-boundary point k = (0.5, 0, 0), is weak: its Kane energy 2|p|²/m is 0.28 eV, as a mean over polarisations. The first transition at that point whose mean Kane energy is 1 eV or more lies 0.67 eV higher. But absorption is strong just above that gap, so the transition across the least direct gap doesn't describe the edge.", "The polarisations' onsets lie close together: their spread, from where one reaches 1 per μm to where all do, is 0.07 eV.", "Up to 12 eV, the mean ε₂, smoothed by 0.1 eV, has 7 peaks, of which the lowest in energy and the most prominent are 1.5 at 4.7 eV, 3.2 at 5.4 eV, 3.3 at 5.9 eV and 1.7 at 9.0 eV.", "The remaining notes are on the crystal's structure and ground state.", "Its volume ends 6% smaller than in the measured structure from which it began. The calculation leaves out thermal and zero-point expansion."]}, "run_times": {"this_property": ["HSE06 single point with band energies (34 atoms, 18 k-points, bands at 9 k-points): 38 s on 16 vCPUs (Intel Xeon).", "r²SCAN+rVV10 single point with independent-particle optics (34 atoms, 48 k-points, 24-point k-mesh for the optics, 137 bands, k·p interpolation between the k-points): 32 s on 16 vCPUs (Intel Xeon).", "r²SCAN+rVV10 single point with independent-particle optics (34 atoms, 48 k-points, 1 k-point for the optics, 52 empty bands): 36 s on 16 vCPUs (Intel Xeon).", "Together these used 28 vCPU-minutes."]}}